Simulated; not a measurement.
{"formula": "RbKLiAs", "space_group": "R3m", "property": "band gap", "method": {"name": "HSE06, without phonons or spin–orbit coupling, but for the values that name the coupling", "program": "dft", "known_error": "In our tests on 27 semiconductors to which it gave under 1 eV, HSE06 missed the measured gap by 0.2 eV on average."}, "notes": ["In our tests on 16 gaps under 4 eV, HSE06 with the coupling was 0.2 eV narrower than measured on average, and it can be 1 eV narrower in an ionic crystal."], "caution": "The crystal's structure or ground state is in some doubt; see the notes after the results.", "values": {"band_gap_eV": 0.79, "gap_type": "direct", "valence_top_at": "Γ", "conduction_bottom_at": "Γ", "least_direct_gap_eV": 0.79, "band_gap_with_spin_orbit_eV": 0.72}, "structure": {"cell": {"a": 4.908, "c": 18.186}, "sites": [["Rb", "3a", 0, 0, 0], ["K", "3a", 0, 0, 0.2028], ["Li", "3a", 0, 0, 0.4451], ["As", "3a", 0, 0, 0.7782]], "relaxed_in": "r²SCAN+rVV10", "starting_structure": "a calculated one from the Alexandria database"}, "ground_state": {"method": "r²SCAN+rVV10", "program": "dft", "energy_above_hull_meV_per_atom": 83, "band_gap_eV": 0.59, "magnetic_order": "none"}, "notes_on_the_results": {"notes": ["The gap with spin–orbit coupling is HSE06's, less the 0.07 eV that the coupling takes from the gap in r²SCAN on this structure.", "The remaining notes are on the crystal's structure and ground state.", "The crystal's relaxation moved far from the starting structure."]}, "run_times": {"this_property": ["HSE06 single point with band energies (4 atoms, 196 k-points, bands at 3 k-points): 50 s on 16 vCPUs (Intel Xeon).", "r²SCAN single point, 2 runs (4 atoms): 4 s (108 k-points) and 8 s (320 k-points) on 4 vCPUs (Intel Xeon).", "r²SCAN single point with band energies, 2 runs (4 atoms, 196 k-points): 9 s (bands at 3 k-points) and 17 s (bands at 151 k-points) on 4 vCPUs (Intel Xeon).", "r²SCAN+SOC single point with band energies (4 atoms, 196 k-points, with a search for the band edges over many further k-points): 13 s on 16 vCPUs (Intel Xeon).", "Together these used 19 vCPU-minutes.", "Of these, the runs added for a study of the band edges with spin–orbit coupling (methods run: r²SCAN, r²SCAN+SOC) used 6.0 vCPU-minutes.", "A calculation may also rest on runs that weren't added for it."]}}